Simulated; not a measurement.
{"formula": "Lu3Y13O24", "space_group": "C2", "property": "Pockels effect", "method": {"name": "r²SCAN perturbation theory for χ⁽²⁾, the Raman tensors, the Born charges and the vibrations at Γ, in a clamped cell at 0 K and at low optical frequency", "program": "The DFT code, with our own scripts for combining those by Veithen, Gonze and Ghosez's formula", "known_error": "In our tests on ten bulk crystals with gaps over 1.5 eV in r²SCAN, a main entry was typically 16% from the measured one and 0.6 to 1.3 times it, but three or four times off against films of AlN and GaN, and other entries were rougher."}, "notes": ["r is in Voigt's notation, with x along a, y along b and z normal to both. Symmetry gives the entries that aren't listed, and all change sign in the inverted crystal.", "Each largest value is over all polarisations of the light and directions of the field. The field's sense, which isn't given, is the one that makes r positive, and its parts' signs follow that.", "A field E changes the refractive index n by −n³rE/2.", "The electrons' and the ions' parts are given for the six largest entries only.", "The remaining notes are on the crystal's structure and ground state.", "The gap in r²SCAN is typically 20 to 30% too narrow, by our tests."], "values": {"largest_r_pm_per_V": 0.22, "largest_n3r_pm_per_V": 1.65, "largest_n3r_over_the_permittivity_along_the_field_pm_per_V": 0.13, "of_the_largest_r": {"light_polarised": "at θ = 88° from z and φ = 163° from x", "field": "at θ = 87° from z and φ = −70° from x", "electrons_part_pm_per_V": 0.05, "ions_part_pm_per_V": 0.17, "clamped_permittivity_along_the_field": 12.8}, "r_pm_per_V": {"r12": 0.22, "r32": -0.15, "r61": 0.14, "r43": -0.12, "r22": 0.06, "r41": -0.03, "r63": 0.02, "r52": -0.01}, "electrons_parts_pm_per_V": {"r12": 0.05, "r32": -0.07, "r61": 0.05, "r43": -0.07, "r22": 0.02, "r41": 0.0}, "ions_parts_pm_per_V": {"r12": 0.17, "r32": -0.08, "r61": 0.09, "r43": -0.06, "r22": 0.04, "r41": -0.03}, "refractive_indices_for_light_polarised": {"at θ = 24° from z and φ = 180° from x": 1.941, "at θ = 66° from z and φ = 0° from x": 1.942, "along b": 1.943}}, "structure": {"cell": {"a": 14.93, "b": 10.558, "c": 10.562, "beta": 134.95}, "sites": [["Lu", "2a", 0, 0, 0], ["Lu", "4c", 0.2496, 0.0335, 0.5321], ["Y", "2a", 0, 0.502, 0], ["Y", "2b", 0, 0.0647, 0.5], ["Y", "2b", 0, 0.5656, 0.5], ["Y", "4c", 0.0315, 0.2825, 0.7822], ["Y", "4c", 0.033, 0.7838, 0.2826], ["Y", "4c", 0.2493, 0.0328, 0.0323], ["Y", "4c", 0.2483, 0.2821, 0.2506], ["Y", "4c", 0.2503, 0.784, 0.2519], ["O", "4c", 0.1067, 0.1515, 0.0104], ["O", "4c", 0.1088, 0.4128, 0.7073], ["O", "4c", 0.1105, 0.6533, 0.2095], ["O", "4c", 0.1107, 0.9132, 0.5118], ["O", "4c", 0.1187, 0.8817, 0.9805], ["O", "4c", 0.1209, 0.6857, 0.7612], ["O", "4c", 0.1217, 0.1824, 0.4787], ["O", "4c", 0.1215, 0.3848, 0.2653], ["O", "4c", 0.1516, 0.1425, 0.7814], ["O", "4c", 0.151, 0.9285, 0.2814], ["O", "4c", 0.1516, 0.4231, 0.0222], ["O", "4c", 0.1528, 0.6403, 0.5207]], "relaxed_in": "r²SCAN", "starting_structure": "a guess, made by putting other elements into another crystal's structure, and relaxing or resizing it with learned potentials"}, "ground_state": {"method": "r²SCAN", "program": "dft", "energy_above_hull_meV_per_atom": 2, "magnetic_order": "none"}, "notes_on_the_results": {"notes": ["The electrons' response keeps r²SCAN's own gap, which is about 4.5 eV on its k-mesh, though a mesh can miss the band edges. The cell is clamped, as above its acoustic resonances, so the part that a piezoelectric strain adds is left out.", "The product n³r is largest for about the same light and field as r.", "The ratio of n³r to the clamped permittivity along the field is largest for about the same light and field as r."]}, "run_times": {"this_property": ["r²SCAN DFPT Raman tensors and χ⁽²⁾ with their ground state (40 atoms, 2×2×2 k-mesh, 18-point k-mesh for the density and further k-points of its own for the field's response): 9.6 min on 16 vCPUs (Intel Xeon).", "r²SCAN DFPT Γ-point phonons, permittivity and Born charges with their ground state (40 atoms, 24 k-points, further k-points of its own for the field's response): 3.1 min on 16 vCPUs (AMD EPYC).", "Together these used 3.4 vCPU-hours."]}}